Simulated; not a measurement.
{"formula": "Sr4PtCu3", "space_group": "Pmm2", "property": "plasma frequency and Fermi velocity", "method": {"name": "r²SCAN", "program": "The DFT code and BoltzTraP2 26.3.1", "known_error": "In our tests on 28 metals, its plasma frequencies missed the measured ones by 13% in the median and were mostly too high, most of all in the magnets Fe and FeSn, at 1.7 and 2.6 times the measured."}, "notes": ["BoltzTraP2 interpolated the bands from 2886 irreducible k-points. The sums over the Fermi surface are at 300 K, without spin–orbit coupling. The plasma frequency is Drude's, unscreened. All electrons are taken to have one mean free path λ, which isn't calculated. Correlations that make electrons heavier are left out."], "structure": {"cell": {"a": 4.402, "b": 4.399, "c": 11.445}, "sites": [["Sr", "1a", 0, 0, 0], ["Sr", "1b", 0, 0.5, 0.2871], ["Sr", "1c", 0.5, 0, 0.5171], ["Sr", "1d", 0.5, 0.5, 0.7883], ["Pt", "1a", 0, 0, 0.7127], ["Cu", "1b", 0, 0.5, 0.5935], ["Cu", "1c", 0.5, 0, 0.1952], ["Cu", "1d", 0.5, 0.5, 0.0955]], "relaxed_in": "r²SCAN", "starting_structure": "a calculated one from the Alexandria database"}, "values": {"plasma_frequency_eV": 3.54, "rms_fermi_velocity_1e5_m_per_s": 5.45, "resistivity_times_mean_free_path_1e-16_ohm_m2": 22.7, "lowest_plasma_frequency_eV": 2.36, "highest_plasma_frequency_eV": 4.5, "resistivity_times_mean_free_path_along_best_axis_1e-16_ohm_m2": 14.4, "resistivity_times_mean_free_path_along_worst_axis_1e-16_ohm_m2": 46.5}, "ground_state": {"method": "r²SCAN", "program": "dft", "energy_above_hull_meV_per_atom": 34, "magnetic_order": "none"}, "notes_on_the_results": {"notes": ["The plasma frequency is 4.50 eV along b, 3.42 along a and 2.36 along c, with a root mean square of 3.54. On their own k-mesh, these sums have 0.45 states per eV and atom at the Fermi level.", "The resistivity times λ is 14.4 × 10⁻¹⁶ Ω m² along b, 24.3 along a and 46.5 along c, with a harmonic mean of 22.7."]}, "run_times": {"this_property": ["r²SCAN single point with band energies (8 atoms, 196 k-points, bands at 72 k-points): 35 s on 4 vCPUs (AMD EPYC).", "r²SCAN single point with band energies, 10 runs (8 atoms, 196 k-points): from 14 s (bands at 180 k-points) to 34 s (bands at 962 k-points) on 16 vCPUs (AMD EPYC), summing to 4.3 min.", "BoltzTraP2, band interpolation and Boltzmann transport, 5 runs (8 atoms, 4 bands): from 4 s (72 irreducible k-points) to 57 s (2,886 irreducible k-points) on 4 vCPUs (Intel Xeon), summing to 77 s.", "Together these used 76 vCPU-minutes."]}}